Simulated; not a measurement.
{"formula": "MnMo6Se8", "space_group": "R-3", "property": "electric field gradients and quadrupole couplings", "method": {"name": "r²SCAN", "program": "dft", "known_error": "In our tests on 74 crystals, none a known magnet or with a U, 83 quadrupole couplings lay typically 10% from the measured ones, but small ones can be far off, and in four salts with nearly degenerate d orbitals Fe's Mössbauer splittings were mostly 1.6 to 3 times too large."}, "notes": ["The gradients are for atoms at rest. Vzz is the tensor's principal value of largest size. A coupling is the size of eQVzz/h, for the isotope's tabulated quadrupole moment Q (Stone, IAEA, INDC(NDS)-0833, 2021). A site's number counts its element's sites in the structure's order.", "The remaining notes are on the crystal's structure and ground state.", "Without a U, r²SCAN can turn an insulating sulfide or selenide with moments into a metal, as r²SCAN did GaV₄S₈ in our tests, though most such metals had no gap in HSE06 either.", "r²SCAN can give a metal moments that are too large, or that the real one lacks, and can choose the wrong order."], "caution": "Some of these results are doubtful; see the notes after them.", "structure": {"cell": {"a": 9.745, "c": 11.237}, "sites": [["Mn", "3a", 0, 0, 0], ["Mo", "18f", 0.0181, 0.1667, 0.4014], ["Se", "6c", 0, 0, 0.2216], ["Se", "18f", 0.0054, 0.3815, 0.255]], "relaxed_in": "r²SCAN", "starting_structure": "a calculated one from the Alexandria database"}, "values": {"sites": {"Mn": {"Vzz_1e21_V_per_m2": -10.0, "asymmetry": 0.02, "Vzz_axis": "along c (towards a neighbouring Se)", "isotope": "55Mn", "quadrupole_coupling_size_MHz": 79.8, "highest_NQR_line_MHz": 24.0}, "Mo": {"Vzz_1e21_V_per_m2": 2.73, "asymmetry": 0.44, "isotope": "95Mo", "quadrupole_coupling_size_MHz": 1.45, "highest_NQR_line_MHz": 0.421}, "Se1": {"Vzz_1e21_V_per_m2": 7.16, "asymmetry": 0.15}, "Se2": {"Vzz_1e21_V_per_m2": -8.96, "asymmetry": 0.4}}}, "ground_state": {"method": "r²SCAN", "program": "dft", "energy_above_hull_meV_per_atom": 40, "magnetic_order": "antiferromagnetic"}, "notes_on_the_results": {"notes": ["By Löwdin's projections, Mn's d orbitals hold 5.32 electrons, and dxy + dx²−y² − (dxz + dyz)/2 − dz² is −0.11, with z along the axis of Vzz. These counts move charge from anions to cations, so they compare only between sites with like neighbours, and to about 0.03 electron. A positive imbalance makes Vzz more positive, but uneven p orbitals, which aren't counted, often outweigh it.", "At Mo, Se1 and Se2, a coarser mesh of k-points may change the gradient by up to a quarter, or by 0.04 × 10²¹ V/m² where it is small.", "The gradients are those of the magnetic state, whose order, uneven filling of the orbitals or slight distortion can give a site a gradient or an asymmetry that the structure's symmetry forbids. Where it makes a site's atoms differ, the largest is given. Vzz runs from +2.31 to +2.73 at Mo and from −8.96 to −8.47 at Se2. An NQR line leaves out the hyperfine field of that order, which would split it.", "The remaining notes are on the crystal's structure and ground state.", "A non-collinear magnetic order, of which none was calculated, is likely to be lower.", "In its magnetic order, a distortion shifts atoms by up to 0.01 Å, which is averaged out in the structure that is given.", "The ground state's Fermi level lies about 0.4 eV below a gap of about 0.8 eV, with 4 holes between them for every 30 atoms."]}, "run_times": {"this_property": ["r²SCAN single point with electric field gradients, 2 runs (30 atoms, spin-polarised): 4.0 min (90 k-points) and 6.8 min (180 k-points) on 16 vCPUs (Intel Xeon).", "r²SCAN single point (30 atoms, 160 k-points, spin-polarised): 8.0 min on 16 vCPUs (Intel Xeon).", "Together these used 5.0 vCPU-hours."]}}